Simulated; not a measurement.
{"formula": "TaB2", "space_group": "P6/mmm", "property": "electron–phonon coupling and superconductivity", "method": {"name": "Harmonic phonons and their coupling to the electrons by linear response in r²SCAN, without spin–orbit coupling, and then the isotropic Eliashberg equations, with an assumed μ* of 0.13, the conventional value (arXiv:cond-mat/9604124), which we take at the phonons' root mean square energy", "program": "dft", "known_error": "In our tests on 39 superconductors it gave 0.3 to 5.5 times the measured transition temperature, and typically 1.3 times, on 20 its λ was typically 1.5 times the value inferred from experiment, and a few metals that hardly superconduct, or don't, got transitions of up to 12 K."}, "notes": ["The mesh of phonons stands for a supercell 12 Å wide. The electrons' smearing of 0.4 eV, with which the phonons were calculated, can hide a weak charge-density wave.", "Spin–orbit coupling is left out, which may matter with Ta.", "Our own script gets the gap at 0 K, which is Δ and not 2Δ, from the isotropic transition by Mitrović's fit, the coherence length from that gap, and the penetration depth from λ and the plasma energy, as means over directions for a crystal without defects."], "values": {"electron_phonon_coupling_lambda": 1.12, "lambda_by_the_element_that_moves": {"Ta": 0.85, "B": 0.27}, "three_lowest_branches_share_of_lambda_percent": 76, "most_strongly_coupled_share_of_the_zone_that_gives_half_of_lambda_percent": 30, "superconducting_temperature_K": 15, "superconducting_temperature_at_other_mu_star_K": {"0.10": 18, "0.16": 12}, "superconducting_temperature_anisotropic_K": 16, "superconducting_temperature_by_mcmillans_formula_K": 16, "superconducting_temperature_by_allen_and_dynes_formula_K": 18, "superconducting_gap_meV": 2.5, "gap_spread_percent": 48, "london_penetration_depth_nm": 31, "coherence_length_nm": 39, "sommerfeld_coefficient_with_phonon_enhancement_mJ_per_K2_per_mol_of_formula_units": 4.6, "states_of_both_spins_at_fermi_level_per_eV_per_atom": 0.31, "plasma_energy_eV": 9.3, "root_mean_square_fermi_speed_1e6_m_per_s": 0.99, "coupling_weighted_logarithmic_mean_phonon_energy_meV": 19, "coupling_weighted_root_mean_square_phonon_energy_meV": 39, "lambda_times_mean_square_phonon_energy_meV2": 1700, "phonon_energy_below_which_half_of_lambda_lies_meV": 16, "highest_phonon_energy_meV": 100}, "structure": {"cell": {"a": 3.09, "c": 3.306}, "sites": [["Ta", "1a", 0, 0, 0], ["B", "2d", "1/3", "2/3", 0.5]], "relaxed_in": "r²SCAN", "starting_structure": "a measured one from the Crystallography Open Database"}, "ground_state": {"method": "r²SCAN", "program": "dft", "energy_above_hull_meV_per_atom": 65, "magnetic_order": "none"}, "notes_on_the_results": {"notes": ["The anisotropic transition temperature is from equations that let the gap vary over the Fermi surface, and follow the density of states away from the Fermi level. At a quarter of that temperature, the middle 90% of the states at the Fermi level have gaps of 1.90 to 3.14 meV, a spread of 48% of their mean.", "With an eighth of the points on the mesh for the Fermi surface, λ comes out within 1%, and the transition 0.1 K higher. The full mesh's density of states is within 3% of the converged one. The phonons' own mesh wasn't refined."]}, "run_times": {"this_property": ["r²SCAN single point (3 atoms, 448 k-points): 3 s on 4 vCPUs (AMD EPYC).", "r²SCAN relaxation, 2 runs (3 atoms): 6 s (1,584 k-points, 4 steps) and 11 s (8,820 k-points, 5 steps) on 4 vCPUs (AMD EPYC).", "r²SCAN DFPT electron–phonon coupling with its ground state, Boltzmann resistivity and Eliashberg equations (3 atoms, 12×12×12 k-mesh, 4×4×4 q-mesh, 32×32×32 fine k- and q-mesh): 12 min on 16 vCPUs (AMD EPYC).", "Together these used 3.2 vCPU-hours."]}}